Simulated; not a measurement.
{"formula": "CsTbS2", "space_group": "R-3m", "property": "Seebeck coefficient against doping and temperature", "of": {"carriers": "electrons"}, "method": {"name": "Boltzmann equation at a constant relaxation time, on r²SCAN's bands with spin–orbit coupling and without rVV10", "program": "VASP 6.6.1 and BoltzTraP2 26.3.1", "known_error": "In our only tests with gaps over 1 eV in r²SCAN, on three oxides and TiCoSb, whose gaps reach 2.2 eV, it fell short of all 14 measured coefficients, typically by a third. Our checks add no k-points between the lines that a note describes, so a value can occasionally be off by several times what they show, above all where many bands cross near an edge, as in a supercell."}, "notes": ["The bands are VASP's, with its own PAW files, since our DFT code can't give spin–orbit coupling with the PAW files that we made to hold 4f in the core. So their gap without the coupling can differ from the ground state's.", "Each mass is that of one parabolic band with as many electrons and the same conductivity or Seebeck coefficient.", "The values without an axis are for grains of all orientations side by side.", "While one sign of carrier conducts, the coefficient depends on how the relaxation time changes with energy, and not on its length. The second set of values has scattering in proportion to the density of states, which in doped crystals missed measurements by more, nearly always falling short, and sometimes had the wrong sign.", "The highest power factor is sought among the dopings of 10¹⁷ to 10²¹ per cm³ that give the coefficient the carriers' own sign, and leave the Fermi level within 0.5 eV of the gap.", "Doping only moves the Fermi level in the static crystal's bands, which is crude at 10²¹ per cm³. Phonon drag and polarons are left out, and whether the crystal can be so doped or so heated isn't calculated.", "The remaining notes are on the crystal's structure and ground state.", "Tb is calculated as trivalent, with its 4f electrons held in the core, so their moment and levels are left out. Its PAW file is pslibrary's, regenerated with an added f projector that was set by agreement with VASP.", "The gap in r²SCAN+rVV10 is usually too narrow, but the 4f levels that are left out, above all Pr's and Tb's, can really lie inside a wide gap, and make the real one narrower still."], "structure": {"cell": {"a": 4.073, "c": 24.077}, "sites": [["Cs", "3a", 0, 0, 0], ["Tb", "3b", 0, 0, 0.5], ["S", "6c", 0, 0, 0.2279]], "relaxed_in": "r²SCAN+rVV10", "starting_structure": "a calculated one from the Materials Project"}, "values": {"net_doping_per_cm3": [1e+18, 1e+19, 1e+20, 1e+21], "seebeck_coefficient_microvolt_per_K": {"300 K": [-514, -318, -139, -36], "600 K": [-604, -407, -216, -71], "900 K": [-658, -460, -266, -101]}, "seebeck_coefficient_with_scattering_by_density_of_states_microvolt_per_K": {"300 K": [-469, -274, -103, -20], "600 K": [-557, -360, -172, -41], "900 K": [-608, -410, -218, -62]}, "seebeck_coefficient_by_axis_microvolt_per_K": {"a": {"300 K": [-514, -318, -139, -37], "600 K": [-605, -408, -217, -72], "900 K": [-659, -461, -267, -104]}, "c": {"300 K": [-513, -317, -138, -35], "600 K": [-602, -405, -214, -67], "900 K": [-654, -456, -261, -92]}}, "conductivity_over_relaxation_time_1e18_per_ohm_m_s": {"300 K": [0.059, 0.58, 5.8, 53], "600 K": [0.057, 0.57, 5.6, 52], "900 K": [0.055, 0.55, 5.5, 51]}, "conductivity_over_relaxation_time_by_axis_1e18_per_ohm_m_s": {"a": {"300 K": [0.063, 0.63, 6.3, 58], "600 K": [0.062, 0.62, 6.1, 57], "900 K": [0.06, 0.6, 6.0, 57]}, "c": {"300 K": [0.049, 0.49, 4.8, 42], "600 K": [0.047, 0.47, 4.6, 41], "900 K": [0.045, 0.45, 4.4, 40]}}, "fermi_level_above_the_conduction_band_bottom_eV": {"300 K": [-0.09, -0.03, 0.06, 0.29], "600 K": [-0.23, -0.11, 0.02, 0.28], "900 K": [-0.4, -0.22, -0.03, 0.27]}, "conductivity_mass_in_electron_masses": {"300 K": [0.48, 0.48, 0.49, 0.53], "600 K": [0.5, 0.5, 0.5, 0.54], "900 K": [0.51, 0.51, 0.51, 0.55]}, "seebeck_mass_in_electron_masses": {"300 K": [1.2, 1.2, 1.2, 1.2], "600 K": [1.2, 1.2, 1.2, 1.2], "900 K": [1.2, 1.2, 1.2, 1.2]}, "highest_power_factor_over_relaxation_time_1e10_W_per_m_K2_s": {"300 K": 11, "600 K": 31, "900 K": 55}, "doping_at_that_power_factor_per_cm3": {"300 K": 1e+20, "600 K": 3e+20, "900 K": 5e+20}, "seebeck_coefficient_at_that_power_factor_microvolt_per_K": {"300 K": -131, "600 K": -135, "900 K": -138}, "gap_of_these_bands_eV": 2.41}, "ground_state": {"method": "r²SCAN+rVV10", "program": "our DFT code", "energy_above_hull_meV_per_atom": 0, "magnetic_order_without_4f_moments": "none"}, "notes_on_the_results": {"notes": ["The bands have a gap of 2.41 eV, against a gap of 2.47 eV without spin–orbit coupling. The 4f electrons of Tb are held in the core. That leaves out their moments, which would scatter the carriers, and their levels, which may lie in the gap and trap them.", "Within 0.3 eV of their bottom, the conduction bands have minima at the zone-boundary point k = (0, 0.5, 1) (3 valleys). Here k is in the reciprocal axes of the conventional cell. Valleys with a barrier of under 15 meV between them count as one. Where two bands cross, the interpolation can make the crossing look like a valley.", "The sums count the calculated bands' states within 1.2 eV of the band edges, with BoltzTraP2's limit on the Fermi function's argument (fd._FD_XMAX) set to 60. For the second set, our script finds the mean squared velocity at each energy in bins of 0.005 meV, on up to eight randomly shifted k-meshes.", "BoltzTraP2 interpolated the bands from 1,152 k-points that symmetry leaves distinct, and misses further points near the edges by about 1 meV. The crystal's lattice planes lie up to 8.0 Å apart, so each k-point near a band edge was put on a line of 16 across the zone, at right angles to those planes. As a check, the sums were repeated with lines of half as many, and with a Fourier series that is smoother from one line to the next, each time with other random shifts. That changes the given tables of Seebeck coefficients and conductivities by 1% or less, with a coefficient's size taken as at least 86 μV/K and at most 500."]}, "run_times": {"this_property": ["VASP, r²SCAN single point, 2 runs (4 atoms): 16 s (49 k-points, light settings) and 53 s (242 k-points) on 4 vCPUs (Intel Xeon).", "VASP, r²SCAN single point with band energies (4 atoms, 100 k-points, bands at 77 k-points): 77 s on 4 vCPUs (Intel Xeon).", "VASP, r²SCAN+SOC single point with band energies, 7 runs (4 atoms, 100 k-points): from 5.2 min (bands at 48 k-points) to 28 min (bands at 237 k-points) on 4 vCPUs, summing to 2.3 h.", "BoltzTraP2, band interpolation and Boltzmann transport, 3 runs (4 atoms, 4 bands): from 12 s (584 irreducible k-points) to 17 s (1,152 irreducible k-points) on 4 vCPUs (AMD EPYC), summing to 43 s.", "BoltzTraP2, band interpolation and search for valleys (4 atoms, 4 bands, 212 irreducible k-points): 3 s on 4 vCPUs (AMD EPYC).", "Together these used 9.4 vCPU-hours."]}}